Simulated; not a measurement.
{"conductor": "TaN (WC type)", "boundary": "(30-35) twin boundary", "disorientation_deg": 89, "series": ["The resistance of grain boundaries in TaN (WC type): twins by 180° on planes through [1-210]", "The resistance of the (30-35) twin boundary in WC type conductors"], "method": "Landauer transmission at zero bias between two semi-infinite perfect crystals, from plane-wave PAW DFT in our DFT code, in r²SCAN, PBEsol and LAK (the meta-GGA of Lebeda, Aschebrock and Kümmel), all on one structure. The junction's potential comes from a slab of 290 atoms, with about 25 Å or more of each crystal, k-points that span 57 Å or more, Fermi–Dirac occupations at 300 K and no search for lower electronic states. Each crystal's potential comes from a bulk run of its own. The plane waves fade out smoothly around 510 eV in r²SCAN, 480 eV in PBEsol and 570 eV in LAK. The conductance per area, G, is averaged over the electrons' energies at 300 K, with the atoms at rest, and is summed over 1,093 inequivalent k-points in r²SCAN, which the program refined. With G₁ and G₂ the perfect crystals' ballistic conductances, the specific resistance is 1/G − (1/G₁ + 1/G₂)/2, a formula that takes the arriving electrons' directions to be randomised. 1 fΩ m² is 10⁻¹⁵ Ω m². In r²SCAN, PBEsol and LAK we left out the program's second self-consistent run, at 300 K and on refined k-points.", "structure_found_by": "The clean boundary is flat, ordered and at 0 K. 3,901 trials on interatomic potentials, ranked by the learned potential PET-MAD, proposed its forms, at the crystal's own composition. r²SCAN relaxed the best in a periodic bicrystal, whose boundaries are about 13 Å apart, and this is the lowest that ended soundly, or the simplest that ties with it. It was then set between two perfect crystals at r²SCAN's lattice, which were held at the offset of that bicrystal's grains, and r²SCAN relaxed the 19 Å between them again, in a slab with about 7 Å or more of each.", "tests": "On 15 ordered grain boundaries in 11 conductors, 25 Å of each crystal in the slab changed the resistance by at most 0.5%. Relaxing a region about 10 Å thicker around each of those boundaries changed its resistance by at most 2%. As a second code, SIESTA with TBtrans repeated 200 of our smaller ordered boundaries in PBEsol, on the same structures and by the same formula. Of those, 95 had a guest, and 183 were drawn at random. It gave no result on 2 more. Our DFT code's whole resistance differed from SIESTA's by a median 1.3%, and by at most 20%.", "lab_check": "We found no usable measurement of the resistance of a boundary or fault in such a compound. On elemental metals' clean boundaries this method missed its lab check, as in earlier studies, since real polycrystals resisted up to several times as much.", "doubts": ["Some of these results are doubtful; see the notes after them."], "results": {"r²SCAN": {"specific_resistance_fOhm_m2": 117, "conductance_per_fOhm_m2": 0.006545, "perfect_crystal's_ballistic_conductance_per_fOhm_m2": 0.0276, "percent_of_channels_reflected": 76.3, "program's_estimate_of_the_k_sum's_error_in_the_conductance_percent": 0.7}, "PBEsol": {"specific_resistance_fOhm_m2": 78.7, "conductance_per_fOhm_m2": 0.009465, "perfect_crystal's_ballistic_conductance_per_fOhm_m2": 0.0371, "percent_of_channels_reflected": 74.5, "program's_estimate_of_the_k_sum's_error_in_the_conductance_percent": 1.0}, "LAK": {"specific_resistance_fOhm_m2": 138, "conductance_per_fOhm_m2": 0.005469, "perfect_crystal's_ballistic_conductance_per_fOhm_m2": 0.0221, "percent_of_channels_reflected": 75.3, "program's_estimate_of_the_k_sum's_error_in_the_conductance_percent": 0.9}, "PBEsol+SOC": {"no_result": "It ran out of memory."}}, "range_across_methods_as_percent_of_their_mean": 53.2, "resistivity_that_one_such_boundary_across_a_line_every_10_nm_would_add_uOhm_cm": {"r²SCAN": 1170, "PBEsol": 787, "LAK": 1380}, "copper_calculated_likewise": {"boundary": "Σ5 (210)[001] symmetric tilt boundary", "specific_resistance_fOhm_m2": {"r²SCAN": 0.142, "PBEsol": 0.14, "LAK": 0.146}, "this_boundary's_over_that": {"r²SCAN": 820, "PBEsol": 560, "LAK": 950}}, "the_boundary": {"about": "In r²SCAN, for the clean boundary in the periodic bicrystal. A bond joins unlike atoms within 2.78 Å. An atom is disturbed if its neighbours lie, as a root mean square, over a tenth of the shortest bond from their places in either grain.", "lattice_constants_A": [2.937, 2.937, 2.885], "energy_J_m2": 2.2, "excess_volume_A3_per_A2": 0.37, "repeat's_area_A2": 45.2, "the_boundary's_plane_is": "no mirror or glide plane", "disturbed_atoms_per_nm2": 46.5, "net_bonds_missing_per_nm2": 15.5, "shortest_distances_A": {"bicrystal": {"N–N": 2.55, "N–Ta": 2.0, "Ta–Ta": 2.76}, "bulk": {"N–N": 2.88, "N–Ta": 2.23, "Ta–Ta": 2.88}}}, "its_electrons": {"method": "r²SCAN", "percent_reflected_at_0.15_eV_below_the_Fermi_level_at_it_and_0.15_eV_above": [69, 76, 89], "least_and_most_Bader_charge_e": {"between_the_crystals": {"N": [-1.7, -1.59], "Ta": [1.0, 2.2]}, "in_the_lower_crystal": {"N": -1.66, "Ta": 1.66}}}, "structure": {"repeat_in_the_plane_A": [[2.9365, 0.0, 0.0], [1.4683, 15.3811, 0.0]], "lower_crystal": {"fills_the_heights_below_A": 3.603, "vectors_A": [[-2.9365, 0.0, 0.0], [1.4683, -15.3811, 0.0], [0.0, 5.8278, 0.477]], "atoms_A": [["Ta", 1.468, 2.019, 4.437], ["N", 1.468, 2.609, 6.583]]}, "atoms_between_A": [["N", 2.937, 13.791, 3.727], ["Ta", 2.937, 11.578, 3.956], ["N", 1.468, 4.23, 4.203], ["Ta", 1.468, 2.017, 4.443], ["N", 1.468, 10.065, 4.673], ["Ta", 1.468, 7.848, 4.908], ["N", 2.937, 0.509, 5.163], ["Ta", 1.468, 13.682, 5.395], ["N", 2.937, 6.334, 5.627], ["Ta", 2.937, 4.119, 5.872], ["N", 2.937, 12.173, 6.107], ["Ta", 2.937, 9.958, 6.332], ["N", 1.468, 2.606, 6.596], ["Ta", 1.468, 0.393, 6.841], ["N", 1.468, 8.442, 7.046], ["Ta", 1.468, 6.227, 7.294], ["N", 1.468, 14.27, 7.561], ["Ta", 1.468, 12.069, 7.775], ["N", 2.937, 4.717, 8.016], ["Ta", 2.937, 2.487, 8.266], ["N", 2.937, 10.559, 8.456], ["Ta", 2.937, 8.328, 8.707], ["N", 1.468, 0.975, 9.003], ["Ta", 2.937, 14.155, 9.249], ["N", 1.468, 6.828, 9.469], ["Ta", 1.468, 4.635, 9.673], ["N", 1.468, 12.663, 9.935], ["Ta", 1.468, 10.43, 10.106], ["N", 2.937, 3.095, 10.339], ["N", 2.937, 8.957, 10.699], ["Ta", 2.937, 0.846, 10.712], ["Ta", 2.937, 6.787, 11.186], ["N", 2.937, 14.753, 11.476], ["Ta", 2.937, 12.522, 11.643], ["N", 1.468, 5.235, 11.765], ["Ta", 1.468, 2.952, 11.967], ["N", 1.468, 11.062, 12.213], ["Ta", 2.937, 9.587, 12.606], ["N", 2.937, 1.619, 12.849], ["Ta", 1.468, 14.624, 13.218], ["Ta", 2.937, 4.892, 13.37], ["N", 2.937, 13.115, 13.62], ["Ta", 1.468, 7.951, 14.322], ["N", 1.468, 5.879, 14.436], ["N", 1.468, 0.077, 14.627], ["Ta", 1.468, 2.172, 14.684], ["N", 2.937, 9.652, 14.958], ["Ta", 2.937, 11.895, 15.217], ["N", 2.937, 3.716, 15.514], ["Ta", 2.937, 5.939, 15.921], ["N", 1.468, 13.243, 16.147], ["Ta", 2.937, 0.064, 16.186], ["N", 1.468, 7.494, 16.565], ["Ta", 1.468, 9.694, 16.654], ["N", 1.468, 1.588, 16.928], ["Ta", 1.468, 3.776, 17.184], ["N", 2.937, 11.154, 17.428], ["Ta", 2.937, 13.359, 17.69], ["N", 2.937, 5.313, 17.968], ["Ta", 2.937, 7.585, 18.195], ["N", 1.468, 14.88, 18.39], ["Ta", 2.937, 1.692, 18.608], ["N", 1.468, 9.074, 18.875], ["Ta", 1.468, 11.259, 19.109], ["N", 1.468, 3.21, 19.34], ["Ta", 1.468, 5.429, 19.599], ["N", 2.937, 12.775, 19.83], ["Ta", 2.937, 14.989, 20.061], ["N", 2.937, 6.951, 20.318], ["Ta", 2.937, 9.171, 20.553], ["N", 2.937, 1.117, 20.774], ["Ta", 2.937, 3.321, 21.014], ["N", 1.468, 10.678, 21.262], ["Ta", 1.468, 12.887, 21.496], ["N", 1.468, 4.839, 21.738], ["Ta", 1.468, 7.058, 21.979], ["N", 2.937, 14.397, 22.209], ["Ta", 1.468, 1.226, 22.452], ["N", 2.937, 8.57, 22.693], ["Ta", 2.937, 10.785, 22.933]], "upper_crystal": {"fills_the_heights_above_A": 23.048, "vectors_A": [[2.9365, 0.0, 0.0], [-1.4683, 15.3811, 0.0], [0.0, -5.8278, 0.477]], "atoms_A": [["Ta", 2.937, 13.362, 17.682], ["N", 2.937, 12.772, 19.829]]}}, "notes_on_the_results": {"doubts": ["Few or none of the search's random starts led straight to this form, so a lower one may well exist.", "In r²SCAN, PBEsol and LAK: a crystal has few channels. ", "In the transmission's longer slab r²SCAN leaves a force of 0.12 eV/Å on a relaxed atom."]}, "run_times": ["r²SCAN relaxation between two leads, in our DFT code (138 atoms): 28 s on one H100.", "r²SCAN transmission in our DFT code (290 atoms): 711 s on one H100.", "PBEsol transmission in our DFT code (290 atoms): 739 s on one H100.", "LAK transmission in our DFT code (290 atoms): 872 s on one H100.", "transmission in our DFT code, with no result as it ran out of memory, 2 runs: 47 to 54 s each on one H100.", "PBEsol+SOC transmission in our DFT code, in which at least one calculation stopped for want of memory, 2 runs: 3 to 5 s each on 32 vCPUs (Intel Xeon)."]}